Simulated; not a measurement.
{"formula": "Hg2IrF8", "space_group": "C2/m", "property": "orbital make-up of the electronic states", "method": {"name": "r²SCAN, with Löwdin's projections of the states", "program": "our DFT code", "known_error": "In our tests on 61 crystals, our DFT code and VASP agreed within 0.05 eV on a centre and 1 point on a share nine times in ten, but another choice of orbitals often changes a share by 10 to 60% of itself, and typically moves a centre by 0.1 eV, or by 0.3 for an early metal's d and 0.7 for a metal's p."}, "notes": ["Our DFT code projects the states on free atoms' orbitals, made orthogonal by Löwdin's method, and our own script averages over energy, so counts and shares are approximate.", "The values leave out spin–orbit coupling.", "The remaining notes are on the crystal's structure and ground state.", "The magnetic orders were compared without spin–orbit coupling, which is strong on Ir, and can change which is lowest.", "r²SCAN can choose the wrong magnetic order, or give one to a crystal that really has none."], "caution": "The crystal's structure or ground state is in some doubt; see the notes after the results.", "structure": {"cell": {"a": 9.57, "b": 7.445, "c": 4.633, "beta": 109.65}, "sites": [["Hg", "4i", 0.3431, 0, 0.6385], ["Ir", "2a", 0, 0, 0], ["F", "4i", 0.121, 0, 0.7455], ["F", "4i", 0.41, 0, 0.1897], ["F", "8j", 0.1398, 0.1737, 0.2583]], "relaxed_in": "r²SCAN", "starting_structure": "a calculated one from the Alexandria database"}, "values": {"filled_shells": null, "shares_of_the_band_edges_percent": null}, "ground_state": {"method": "r²SCAN", "program": "our DFT code", "energy_above_hull_meV_per_atom": 2, "magnetic_order": "ferromagnetic", "kind_of_order_is_decided_in_this_method": false}, "notes_on_the_results": {"notes": ["A run for this analysis departs from the ground state's: the bands overlap by at least 0.05 eV where they had a gap of 0.36, though this report still divides filled states from empty ones at the valence-band top. So one of the two isn't converged, or they are in different states. For that reason its figures, which follow, don't count as the crystal's values. Filled states per atom, of the shells that this analysis covers, with their centre, and in brackets their mean energies around the 10% and the 90% mark: Hg 5d, 9.9 electrons at −5.38 eV (−6.85 to −3.13); Ir 5d, 6.5 electrons at −3.45 eV (−7.74 to −0.29); F 2p, 5.6 electrons at −4.69 eV (−7.23 to −2.58). Energies are from the valence-band top, and states are counted down to −12 eV, or −17 for Hg 5d. A shell may have gaps between its marks, and a little weight in a distant band can pull either one far out.", "A run for this analysis departs from the ground state's: the bands overlap by at least 0.05 eV where they had a gap of 0.36, though this report still divides filled states from empty ones at the valence-band top. So one of the two isn't converged, or they are in different states. For that reason its figures, which follow, don't count as the crystal's values. States within 0.3 eV of the valence-band top: 68% Ir 5d and 30% F 2p. The highest filled state itself is 69% Ir 5d and 29% F 2p. States within 0.3 eV of the conduction-band bottom: 67% Ir 5d and 31% F 2p. The lowest empty state itself is 64% Ir 5d, 33% F 2p and 1% Hg 5d. The analysis covers only Hg 5d, Ir 5d and F 2p, so any other shell, such as the s of Hg and Ir, counts among the other orbitals, however large its part. The other spin's edge lies 0.29 eV below the top and 0.43 eV above the bottom. The top and the bottom have the same spin.", "The remaining notes are on the crystal's structure and ground state.", "The magnetic order is undecided, since the lowest states are too close to rank with confidence.", "Without a U, the gap in r²SCAN of a compound with moments on an open d shell can be several times too narrow."]}, "run_times": {"this_property": ["Our DFT code, r²SCAN single point with density of states, 2 runs (11 atoms, 1,300-point k-mesh for the density of states, spin-polarised): 42 s (490 k-points) and 65 s (175 k-points) on 16 vCPUs."]}}